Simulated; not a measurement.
{"formula": "ZnTiNb2O8", "space_group": "P2", "property": "lattice thermal conductivity", "of": {"temperature_K": 300}, "method": {"name": "the phonons' Boltzmann equation with three-phonon, four-phonon and isotope scattering, and wave-like tunnelling between branches, on forces from r²SCAN", "program": "The DFT code, phono3py 4.13 and FourPhonon 1.3, with our own scripts for the force constants", "known_error": "In our test of r²SCAN near 300 K on 44 crystals that are bonded in three dimensions, it lay typically 13% above single crystals' measured values and 50% above polycrystals', and one in ten was off by a factor of 2."}, "notes": ["The crystal is taken as perfectly ordered, and any mixing of its elements on one kind of site, as in a solid solution, would usually lower the conductivity, and greatly if their masses differ widely.", "The conductivity is a mean over directions, for the perfect lattice as it is at 0 K, whether or not that survives to this temperature.", "The force constants were fitted to the forces in 142 randomly displaced supercells, with Born charges found by perturbation theory with r²SCAN.", "The strongest bonds set the cubic forces' share, which says little of a loosely held atom.", "The carriers' medians are weighted by the heat that each mode carries, and that of the free path needn't be the product of the other two. These medians follow whichever modes still carry the heat, so more scattering can raise them.", "The carriers' speed along a direction is only its part that way, and the figures that name no direction are of the mean.", "Branches are counted from the lowest at each wavevector.", "The phonons' mesh has 729 wavevectors, and a listed mode's share of the heat is that of all its equivalent wavevectors together. The modes nearest Γ also stand for the longer waves that the mesh misses, so their shares, and those of the lowest frequencies, depend on the mesh.", "Tunnelling between branches is in the conductivity, and is left out of the shares of the heat and of the medians.", "An element's sites are numbered in the order in which the structure lists them.", "Wavevectors q are in the reciprocal axes of the conventional cell.", "The remaining notes are on the crystal's structure and ground state.", "The gap in r²SCAN is typically 20 to 30% too narrow, by our tests."], "structure": {"cell": {"a": 4.699, "b": 5.687, "c": 4.958, "beta": 91.54}, "sites": [["Zn", "1a", 0, 0, 0], ["Ti", "1c", 0.5, 0.4727, 0], ["Nb", "1b", 0, 0.6172, 0.5], ["Nb", "1d", 0.5, 0.1098, 0.5], ["O", "2e", 0.2255, 0.9125, 0.3399], ["O", "2e", 0.2428, 0.6777, 0.8198], ["O", "2e", 0.2627, 0.4213, 0.3197], ["O", "2e", 0.291, 0.2021, 0.8141]], "relaxed_in": "r²SCAN", "starting_structure": "a calculated one from the Materials Project"}, "values": {"conductivity_W_per_m_K": 3.3, "conductivity_by_axis_W_per_m_K": {"a": 3.4, "b": 1.9, "c": 4.5}, "principal_conductivities_W_per_m_K": [1.9, 3.3, 4.6], "isotopically_pure_conductivity_W_per_m_K": 3.3, "conductivity_in_100_nm_grains_W_per_m_K": 2.7, "conductivity_by_axis_within_one_100_nm_grain_W_per_m_K": {"a": 2.8, "b": 1.6, "c": 3.8}, "frequency_below_which_heat_is_carried_in_100_nm_grains_cm-1": {"50%": 83, "90%": 276}, "percent_of_heat_by_the_lowest_three_branches_in_100_nm_grains": 62, "lattice_thermal_diffusivity_mm2_per_s": 1.2, "isochoric_heat_capacity_MJ_per_m3_K": 2.84, "heat_carriers": {"median_free_path_nm": 13, "median_speed_km_per_s": 3.1, "median_lifetime_ps": 3.8, "percent_of_heat_capacity_that_carries_half_the_heat": 0.82}, "heat_carriers_along_the_best_direction": {"median_speed_km_per_s": 2.4, "median_lifetime_ps": 3.4, "percent_of_heat_capacity_that_carries_half_the_heat": 0.84}, "heat_carriers_along_the_worst_direction": {"median_speed_km_per_s": 2.0, "median_lifetime_ps": 4.7, "percent_of_heat_capacity_that_carries_half_the_heat": 0.29}, "frequency_below_which_heat_is_carried_cm-1": {"50%": 69, "90%": 253}, "percent_of_heat_by_frequency_cm-1": {"0 to 50": 26, "50 to 100": 40, "100 to 150": 11, "150 to 200": 8, "200 to 250": 4, "250 to 300": 4, "300 to 350": 2, "over 350": 4}, "percent_of_heat_by_branch": {"1": 19, "2": 27, "3": 23, "4": 3, "5": 4, "6": 4, "7 to 36": 20}, "modes_that_carry_the_most_heat": [{"branch": 3, "at": "q = (1/9, 0, 0)", "equivalent_wavevectors": 2, "frequency_cm-1": 59, "speed_km_per_s": 7.1, "lifetime_ps": 14, "percent_of_heat": 4.6}, {"branch": 3, "at": "q = (0, 0, 1/9)", "equivalent_wavevectors": 2, "frequency_cm-1": 56, "speed_km_per_s": 7.1, "lifetime_ps": 12, "percent_of_heat": 3.9}, {"branch": 3, "at": "q = (0, 1/9, 0)", "equivalent_wavevectors": 2, "frequency_cm-1": 42, "speed_km_per_s": 6.4, "lifetime_ps": 13, "percent_of_heat": 2.8}, {"branch": 3, "at": "q = (0, 1/9, 1/9)", "equivalent_wavevectors": 4, "frequency_cm-1": 67, "speed_km_per_s": 6.4, "lifetime_ps": 6.5, "percent_of_heat": 2.7}, {"branch": 1, "at": "q = (0, 0, 1/9)", "equivalent_wavevectors": 2, "frequency_cm-1": 26, "speed_km_per_s": 3.5, "lifetime_ps": 29, "percent_of_heat": 2.3}, {"branch": 3, "at": "q = (1/9, 1/9, 0)", "equivalent_wavevectors": 4, "frequency_cm-1": 69, "speed_km_per_s": 6.4, "lifetime_ps": 4.7, "percent_of_heat": 2.0}, {"branch": 2, "at": "q = (0, 0, 1/9)", "equivalent_wavevectors": 2, "frequency_cm-1": 30, "speed_km_per_s": 4.0, "lifetime_ps": 20, "percent_of_heat": 2.0}, {"branch": 1, "at": "q = (1/9, 1/9, 0)", "equivalent_wavevectors": 4, "frequency_cm-1": 31, "speed_km_per_s": 3.2, "lifetime_ps": 16, "percent_of_heat": 1.8}], "heat_capacity_weighted_anharmonic_linewidth_percent_of_frequency": 3.9, "cubic_forces_at_classical_thermal_displacements_percent_of_harmonic": 15, "four_phonon_percent_of_heat_carrying_phonons_scattering": 12, "tunnelling_percent_of_conductivity": 21}, "ground_state": {"method": "r²SCAN", "program": "dft", "energy_above_hull_meV_per_atom": 23, "magnetic_order": "none"}, "notes_on_the_results": {"notes": ["The direction of the lowest principal value lies along b.", "The conductivity would be 11% higher without four-phonon scattering, and unchanged in the relaxation-time approximation.", "Our own correction for the longest sound waves, which phono3py's mesh samples poorly, gives 12% of the conductivity.", "The grains' walls are taken to scatter every phonon. The conductivity in grains includes 0.69 W/(m K) of tunnelling, which was calculated again with the walls' scattering added to the modes' widths. The values by axis within one grain include tunnelling.", "Tunnelling isn't calculated again for the mean values without four-phonon scattering and with one isotope of each element, but is held at 0.69 W/(m K).", "By the fitted force constants, the lowest optical mode at Γ is 86 cm⁻¹, with 46% of its kinetic energy on Nb (30% on Nb1 and 16% on Nb2), 30% on Ti, 13% on O and 11% on Zn; and the lowest mode of the waves that double the cell, at q = (1/2, 0, 1/2), is 46 cm⁻¹, with 45% of its kinetic energy on Nb (44% on Nb1), 33% on Zn and 18% on Ti. A mode can be low because its atoms are heavy, so these shares needn't show which atom is held most loosely. But a separate calculation by frozen waves gave 69 cm⁻¹ for the lowest optical mode at Γ and 32 cm⁻¹ for the lowest mode of the waves that double the cell. So at least one of the two calculations is off there, and the conductivity may be too.", "A separate calculation of its harmonic spectrum, by frozen waves, found no imaginary mode at its own wavevectors."]}, "run_times": {"this_property": ["Drawing of randomly displaced supercells: 3 s on 4 vCPUs (AMD EPYC).", "r²SCAN single point, 42 runs: from 6 s (60 atoms, 2×2×2 k-mesh) to 15 s (60 atoms, 12 k-points) on 16 vCPUs (AMD EPYC), summing to 6.9 min.", "r²SCAN single point, 104 runs: from 11 s (48 atoms, 4 k-points) to 25 s (60 atoms, 6 k-points) on 4 vCPUs (AMD EPYC), summing to 31 min.", "r²SCAN DFPT permittivity and Born charges with their ground state (12 atoms, 72 k-points, further k-points of its own for the field's response): 21 s on 4 vCPUs (Intel Xeon 6975P-C).", "phono3py and FourPhonon, phonon Boltzmann transport with three-phonon scattering and randomly sampled four-phonon processes, after a fit of force constants to given forces (12 atoms, 729 three-phonon q-points): 8.3 min on 16 vCPUs (AMD EPYC).", "Together these used 6.1 vCPU-hours."]}}